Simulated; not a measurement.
{"material": "amorphous Si₄O₅N₂", "defect": "Br in place of O", "method": "These results are calculated by density functional theory, in the hybrid HSE06 unless a key names another functional. The film is modelled by 6 periodic cells, with no surface, which were chosen from 32 for a low energy, a wide gap and few dangling bonds. First learned NEP potentials quenched them from the melt at about 4 K/ps and a chosen density, with springs against gas molecules, and the learned PET-MAD-S 1.6 annealed those. r²SCAN then aged each by keeping whichever of over 100 local disturbances lowered it, and r²SCAN+rVV10 relaxed it to zero stress. Plain r²SCAN then relaxed its atoms once more. Each site is a random O atom of a cell. The film only relaxes about the defect, and isn't melted or annealed with it, so an impurity that was there during growth may be bonded otherwise. Our plane-wave PAW DFT code relaxed each charge at fixed volume and spin, first in r²SCAN (500 eV) from distorted starts and from the neighbouring charges' structures, and then in HSE06 (450 eV) from the best of those, at the k-point (¼, ¼, ¼), with Γ too for the band edges. Spin–orbit coupling and zero-point motion are left out. Charged cells have Kumagai and Oba's correction, and vertical levels that of Gake et al., both in our own code, with the film's dielectric constants from perturbation theory in r²SCAN, at Γ in one to three of its cells.", "known_error": "In our tests, mostly on vacancies, H and main-group guests in oxides and nitrides, a site's thermodynamic level in HSE06 moved by 0.05 eV in VASP at the same structures (root mean square), by 0.2 in a cell four times as large, and by 0.2 with 60% more starts, which moved a mean of six sites by 0.1. Most hardly moved, and a few by 1 eV or more. Those starts moved HSE06's vertical levels by 0.4 eV, and formation energies in both HSE06 and r²SCAN by 0.2, apart from two sites in Si₃N₄. Where we compared them, HSE06's gaps of such cells lay from about 1.5 eV under measured ones (SiO₂ and AlN) to about 1 over (Nb₂O₅), so whether a level near an edge is in a real film's gap isn't settled.", "check_against_measurements": "We found no measured level of an identified defect in an amorphous nitride. In HSE06, eleven vertical levels in amorphous oxides were 0.9 eV from measured absorption, photoemission and detrapping energies (root mean square), which misses our bar of 0.6, though an absorption also has the attraction that these leave out. The error in a change was 1.2 eV, against 2.1 for predicting none. HSE06's thermodynamic levels in two silicate glasses failed against redox potentials in melts: under 80% of pairs were in order, and changes were worse than predicting none. A melt compensates each charge and these cells don't, and the errors follow the defect's charge, by about 1 eV for each unit.", "warnings": ["Some of these results are doubtful; see the notes after them."], "definitions": "A level is the Fermi level at which two relaxed charges are equal in energy, whatever barrier lies between them. A vertical level keeps the atoms of its first charge, and has no attraction between electron and hole. Each method's edges are its own highest filled and lowest empty levels of the same cell with nothing added. They can be tail states, and they and the film's own traps can lie on the miscoordinated atoms that a fast quench leaves. U is the level at which a charge gains an electron less that at which it loses one. It is given only at sites where every carrier is on or beside the defect, so its mean needn't be the difference of the mean levels. A carrier counts as spread if under about half of it lies in a sphere of 15 atoms' volume. So small a cell can't hold a shallow, hydrogen-like state. A state with no unpaired electron is spin-restricted. Each method has its own state of each charge, which is the lowest that it found, except that one with a spread carrier has to be 0.7 eV lower to count, and one with a carrier trapped elsewhere 0.5 eV. Charges that weren't tried can be lower, as the film itself can trap further carriers. A bond is any contact within 0.45 Å of the covalent radii's sum that no third atom bridges at over 80°. Formation energies have the Fermi level at the method's own valence edge, and exchange atoms with solid Br₂ and O₂ molecules. They leave out what the glass itself gained, where undoing the defect shows a gain. An atom's spin or share is that in its Voronoi cell.", "charges_tried": ["+1", "0", "−1"], "site": "4 of 6", "place_angstrom": [8.31, 6.04, 2.57], "bonds_of_the_O_that_was_there_in_r2scan": "Si at 1.61, Si at 1.62 Å", "the_host_cells_atoms_by_number_of_bonds_in_r2scan": {"N": {"3": 20}, "O": {"2": 50}, "Si": {"4": 40}}, "structure_before_relaxing_made_from_the_r2scan_host": {"lattice_angstrom": [[11.634, 0.081, 0.13], [0.072, 10.887, 0.218], [0.131, 0.229, 11.407]], "positions_angstrom": {"N1": [5.5, 7.4, 11.11], "N2": [5.78, 10.94, 4.86], "N3": [0.69, 7.97, 0.64], "N4": [2.12, 9.98, 9.23], "N5": [9.8, 7.62, 12.07], "N6": [10.91, 5.09, 2.33], "N7": [3.94, 0.5, 9.6], "N8": [4.57, 8.75, 9.26], "N9": [9.28, 4.69, 0.34], "N10": [4.95, 4.87, 10.03], "N11": [6.13, 4.45, 7.3], "N12": [11.59, 7.49, 3.46], "N13": [0.51, 0.34, 4.69], "N14": [11.84, 6.14, 11.01], "N15": [1.89, 5.86, 1.93], "N16": [-0.2, 3.01, 0.3], "N17": [7.74, 4.02, 9.64], "N18": [2.92, 6.78, 10.64], "N19": [6.68, 0.52, 10.71], "N20": [10.61, 3.16, 5.19], "O21": [3.92, 6.02, 3.93], "O22": [7.98, 4.08, 4.97], "O23": [8.92, 4.46, 7.3], "O24": [6.73, 4.95, 0.52], "O25": [9.63, 2.28, 8.35], "O26": [8.79, 9.92, 0.2], "O27": [10.57, 6.12, 5.68], "O28": [1.85, 9.17, 4.85], "O29": [2.54, 2.8, 7.56], "O30": [9.46, 2.97, 2.76], "O31": [3.2, 11.35, 3.69], "O32": [6.92, 0.56, 2.13], "O33": [2.06, 4.56, 9.42], "O34": [8.93, 7.74, 4.4], "O35": [6.54, 7.03, 8.44], "O36": [5.43, 2.13, 3.46], "O37": [8.08, 1.61, 4.38], "O38": [3.67, 5.8, 7.96], "O39": [4.35, 5.2, 1.32], "O40": [0.36, 2.37, 2.86], "O41": [11.3, 8.68, 9.73], "O42": [5.16, 6.63, 6.15], "O43": [5.59, 2.44, 9.02], "O44": [0.9, 9.08, 7.18], "O45": [1.57, 0.88, 11.17], "O46": [10.46, 4.46, 9.43], "O47": [3.73, 4.32, 5.83], "O48": [0.88, 5.04, 4.41], "O49": [5.04, 1.81, 0.3], "O50": [1.63, 2.74, 5.1], "O51": [3.3, 9.46, 11.58], "O52": [7.85, 8.63, 2.26], "O53": [4.09, 7.69, 2.33], "O54": [0.49, 4.34, 7.08], "O55": [3.92, 1.74, 5.64], "O56": [10.64, 1.11, 10.55], "O57": [4.25, 10.2, 7.05], "O58": [8.82, 10.91, 9.17], "O59": [4.41, 8.71, 4.84], "O60": [7.68, 6.39, 6.2], "O61": [1.29, 9.88, 2.48], "O62": [11.31, 11.01, 8.44], "O63": [7.36, 8.97, 9.81], "O64": [6.49, 8.84, 6.5], "O65": [10.79, 8.93, 5.56], "O66": [0.68, 2.49, 9.22], "O67": [7.64, 2.49, 0.63], "O68": [10.43, 9.51, 2.14], "O69": [6.32, 7.25, 3.83], "Si70": [7.95, 4.17, 11.35], "Si71": [6.58, 1.28, 0.72], "Si72": [6.5, 7.27, 6.83], "Si73": [11.42, 4.7, 5.72], "Si74": [4.72, 7.48, 3.86], "Si75": [5.26, 1.36, 10.18], "Si76": [3.51, 6.12, 2.35], "Si77": [9.15, 8.89, 1.35], "Si78": [1.83, 10.48, 3.87], "Si79": [2.94, 2.93, 6.01], "Si80": [4.4, 1.12, 4.25], "Si81": [6.09, 8.05, 9.62], "Si82": [3.78, 10.1, 8.61], "Si83": [0.57, 9.61, 8.66], "Si84": [5.26, 9.67, 5.84], "Si85": [7.92, 10.36, 10.37], "Si86": [3.96, 8.17, 10.79], "Si87": [9.54, 5.86, 1.53], "Si88": [7.63, 4.78, 6.4], "Si89": [11.87, 8.76, 2.27], "Si90": [5.44, 5.73, 11.47], "Si91": [0.53, 9.64, 5.71], "Si92": [7.81, 7.39, 3.3], "Si93": [6.11, 3.98, 9.0], "Si94": [10.92, 4.71, 10.96], "Si95": [0.54, 5.82, 3.02], "Si96": [-0.7, 3.27, 1.98], "Si97": [10.08, 0.9, 9.03], "Si98": [10.47, 7.53, 4.8], "Si99": [3.39, 5.48, 9.53], "Si100": [2.67, 10.72, 10.69], "Si101": [0.36, 1.9, 10.71], "Si102": [11.21, 7.77, 11.09], "Si103": [0.3, 2.05, 4.48], "Si104": [6.72, 1.08, 3.67], "Si105": [1.36, 3.61, 8.29], "Si106": [9.04, 2.97, 4.35], "Si107": [9.17, 3.78, 8.72], "Si108": [1.47, 6.44, 0.34], "Si109": [4.63, 5.24, 6.79], "Br110": [8.31, 6.04, 2.57]}}, "gap_in_hse06_ev": 5.61, "gap_in_r2scan_ev": 4.63, "levels": [{"charges": "+1/0", "above_valence_edge_in_hse06_ev": 3.39, "below_conduction_edge_in_hse06_ev": 2.22, "above_valence_edge_in_r2scan_ev": 2.61, "notes_on_hse06": ["Here a carrier lies mainly on the film's atoms beyond the defect's first neighbours at charge 0, in a trap that the film has anyway or that the defect made."]}, {"charges": "0/−1", "above_valence_edge_in_hse06_ev": 2.14, "below_conduction_edge_in_hse06_ev": 3.47, "above_valence_edge_in_r2scan_ev": 1.21, "notes_on_hse06": ["Here a carrier lies mainly on the film's atoms beyond the defect's first neighbours at charge 0 and −1, in a trap that the film has anyway or that the defect made."]}, {"charges": "+1/−1", "above_valence_edge_in_hse06_ev": 2.76, "below_conduction_edge_in_hse06_ev": 2.85, "above_valence_edge_in_r2scan_ev": 1.91, "notes_on_hse06": ["Here a carrier lies mainly on the film's atoms beyond the defect's first neighbours at charge −1, in a trap that the film has anyway or that the defect made."]}], "states_in_hse06": [{"charge": "+1", "unpaired_electrons": 0, "lowest_of_the_charges_tried_at_fermi_levels": "below 2.76 eV", "formation_energy_in_r2scan_ev": 3.85, "correction_included_in_hse06_ev": 0.48, "bonds_of_the_added_Br": "Si at 2.24, Si at 2.31 Å", "unpaired_electrons_tried_in_either_method": [0], "starts": {"HSE06": 1, "r²SCAN": 10}, "largest_force_ev_per_angstrom": 0.033, "relaxed_positions_of_atoms_that_moved_over_0.15_angstrom": {"O22": [7.97, 3.94, 5.08], "O24": [6.76, 5.01, 0.35], "O39": [4.44, 5.32, 1.37], "O53": [4.02, 7.82, 2.44], "O57": [4.3, 10.34, 7.13], "O59": [4.25, 8.78, 5.04], "O69": [6.23, 7.71, 3.99], "Si74": [4.6, 7.63, 3.98], "Si87": [9.7, 5.83, 1.4], "Si92": [7.71, 7.74, 3.48], "Br110": [7.85, 5.62, 2.78]}}, {"charge": "0", "unpaired_electrons": 1, "carriers": "some trapped elsewhere in the film", "formation_energy_in_r2scan_ev": 6.46, "bonds_of_the_added_Br": "Si at 2.19 Å", "atoms_with_most_spin": [{"atom": "Si87", "spin": 0.54, "from_the_added_atom_angstrom": 3.0, "bonds": "N at 1.72, N at 1.79, N at 1.79 Å"}, {"atom": "Br110", "spin": 0.13}], "other_minima": [{"uncorrected_energy_over_this_in_hse06_ev": 0.29, "unpaired_electrons": 1}], "unpaired_electrons_tried_in_either_method": [1], "starts": {"HSE06": 3, "r²SCAN": 19}, "largest_force_ev_per_angstrom": 0.02, "relaxed_positions_of_atoms_that_moved_over_0.15_angstrom": {"N1": [5.45, 7.57, 11.05], "N5": [9.81, 7.57, 11.9], "N8": [4.44, 8.74, 9.15], "N19": [6.71, 0.72, 10.73], "O21": [4.02, 6.15, 3.95], "O22": [8.06, 3.9, 5.23], "O23": [8.95, 4.66, 7.45], "O24": [6.86, 5.3, 0.24], "O28": [1.74, 9.13, 4.75], "O34": [8.92, 7.6, 4.25], "O39": [4.46, 5.4, 1.34], "O52": [7.79, 8.37, 2.07], "O53": [4.02, 7.88, 2.42], "O57": [4.3, 10.4, 7.09], "O59": [4.2, 8.79, 5.06], "O63": [7.16, 9.23, 9.68], "O67": [7.37, 2.75, 0.82], "O68": [10.33, 9.4, 2.09], "O69": [6.24, 7.9, 4.0], "Si71": [6.49, 1.39, 0.78], "Si74": [4.63, 7.69, 3.96], "Si76": [3.58, 6.26, 2.38], "Si77": [9.1, 8.77, 1.23], "Si81": [6.0, 8.16, 9.54], "Si90": [5.47, 5.91, 11.41], "Si92": [7.62, 7.41, 3.34], "Br110": [7.07, 5.31, 3.05]}}, {"charge": "−1", "unpaired_electrons": 0, "carriers": "some trapped elsewhere in the film", "lowest_of_the_charges_tried_at_fermi_levels": "above 2.76 eV", "formation_energy_in_r2scan_ev": 7.67, "correction_included_in_hse06_ev": 0.26, "bonds_of_the_added_Br": "Si at 2.17 Å", "shortest_new_or_shortened_unbridged_contacts_between_the_films_cations": ["Si92–Si104 at 2.38 Å"], "trapped_pairs": [{"what": "a pair of electrons", "mainly_on": [{"atom": "Br110", "share": 0.15}, {"atom": "Si92", "share": 0.14, "from_the_added_atom_angstrom": 3.3, "bonds": "O at 1.62, O at 1.62, O at 1.64, Si at 2.38 Å"}, {"atom": "Si104", "share": 0.14, "from_the_added_atom_angstrom": 5.5, "bonds": "O at 1.62, O at 1.68, N at 1.77, Si at 2.38 Å"}, {"atom": "N2", "share": 0.11, "from_the_added_atom_angstrom": 6.1, "bonds": "Si at 1.71, Si at 1.73, Si at 1.77 Å"}]}], "unpaired_electrons_tried_in_either_method": [0, 2], "starts": {"HSE06": 1, "r²SCAN": 15}, "largest_force_ev_per_angstrom": 0.028, "relaxed_positions_of_atoms_that_moved_over_0.15_angstrom": {"N1": [5.43, 7.61, 10.94], "N4": [1.99, 10.16, 9.19], "N8": [4.33, 8.76, 9.06], "N9": [9.31, 4.51, 0.41], "N19": [6.47, 0.69, 11.14], "O21": [4.2, 6.17, 3.9], "O22": [7.99, 3.8, 5.18], "O23": [8.91, 4.6, 7.4], "O24": [6.93, 5.4, 0.15], "O25": [9.77, 2.35, 8.25], "O26": [8.72, 9.7, -0.06], "O29": [2.62, 2.71, 7.38], "O32": [7.12, 0.67, 2.23], "O33": [2.17, 4.46, 9.33], "O34": [8.93, 7.93, 4.37], "O35": [6.62, 7.27, 8.39], "O36": [5.09, 1.91, 2.6], "O37": [8.37, 1.3, 4.55], "O39": [4.54, 5.49, 1.3], "O47": [3.7, 4.47, 5.86], "O49": [4.65, 2.01, 0.26], "O51": [3.17, 9.43, 11.48], "O53": [4.02, 7.93, 2.41], "O55": [4.15, 2.09, 5.13], "O57": [4.23, 10.5, 7.05], "O58": [8.48, 11.43, 9.4], "O59": [4.24, 8.84, 5.0], "O62": [10.96, 10.82, 8.51], "O63": [6.93, 9.53, 9.61], "O67": [7.06, 2.88, 0.9], "O68": [10.39, 9.46, 1.96], "O69": [6.33, 7.96, 3.94], "Si71": [6.07, 1.57, 1.21], "Si74": [4.73, 7.76, 3.91], "Si75": [5.16, 1.45, 10.31], "Si76": [3.64, 6.3, 2.36], "Si77": [9.12, 8.8, 1.19], "Si79": [3.05, 3.0, 5.83], "Si80": [4.5, 1.15, 3.86], "Si81": [5.95, 8.3, 9.46], "Si82": [3.67, 10.25, 8.56], "Si84": [5.18, 9.85, 5.86], "Si85": [7.65, 10.64, 10.54], "Si86": [3.83, 8.2, 10.62], "Si90": [5.52, 5.96, 11.34], "Si92": [7.72, 8.79, 3.72], "Si97": [9.94, 0.97, 9.07], "Si104": [7.31, 0.25, 3.79], "Si105": [1.47, 3.52, 8.2], "Si106": [9.09, 2.79, 4.46], "Br110": [7.87, 5.63, 2.9]}}], "notes_on_the_results": {"warnings": ["HSE06 often shares a hole between two O in silica, as at five of our six sites of Al there, where spin resonance finds it on one."]}}